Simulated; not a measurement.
{"formula": "Pb2MgIrO6", "space_group": "P2_1/c", "property": "Mössbauer parameters", "of": {"nucleus": "193Ir"}, "method": {"name": "r²SCAN", "program": "dft", "known_error": "These runs use the DFT code's usual PAW data, as the ground state did."}, "notes": ["The hyperfine field rests on the calculated magnetic order, leaves out its orbital and dipolar parts, which can be as large, and isn't given as a value. It has hardly been tested at this nucleus, and may be several times off.", "Spin–orbit coupling is left out, which can move the gradients at and beside Pb and Ir. In our tests it moved some heavy elements' by next to nothing, and Bi's in Bi₂Se₃ by over half.", "The gradients are those of the magnetic state, whose order, uneven filling of the orbitals or slight distortion can give a site a gradient or an asymmetry that the structure's symmetry forbids.", "The gradient at Ir depends on how its open d shell is filled, which spin–orbit coupling, left out here, can change. In our tests on four salts of Fe with nearly degenerate d orbitals, the splittings were mostly 1.6 to 3 times too large.", "Where the asymmetry is near 1, the signs and Vzz's axis say little.", "The remaining notes are on the crystal's structure and ground state.", "Without a U, r²SCAN can turn an insulating oxide or halide with moments into a metal.", "The magnetic orders were compared without spin–orbit coupling, which is strong on Ir, and can change which is lowest.", "r²SCAN can give a metal moments that are too large, or that the real one lacks, and can choose the wrong order."], "values": {"sites": {"Ir": {"isomer_shift_mm_per_s": 0.5, "quadrupole_splitting_mm_per_s": 0.39, "Vzz_1e21_V_per_m2": 2.22, "asymmetry": 0.92, "Vzz_axis": "at 81° to its shortest bond (to O)", "contact_hyperfine_field_T": null}}}, "structure": {"cell": {"a": 5.665, "b": 5.614, "c": 9.72, "beta": 126.19}, "sites": [["Pb", "4e", 0.2386, 0.0084, 0.7507], ["Mg", "2a", 0, 0, 0], ["Ir", "2d", 0.5, 0, 0.5], ["O", "4e", 0.2144, 0.2352, 0.4601], ["O", "4e", 0.2284, 0.7505, 0.4596], ["O", "4e", 0.3284, 0.0049, 0.2604]], "relaxed_in": "r²SCAN", "starting_structure": "a calculated one from the Alexandria database"}, "ground_state": {"method": "r²SCAN", "program": "dft", "energy_above_hull_meV_per_atom": 45, "magnetic_order": "antiferromagnetic"}, "notes_on_the_results": {"notes": ["The parameters are for atoms at rest. Velocities are for the γ ray of 73 keV. The splitting has the sign of eQVzz, for the ground level's tabulated quadrupole moment Q of +751 mb (Stone, IAEA, INDC(NDS)-0833, 2021).", "At Ir the calculation gives a contact hyperfine field of size 70.8 T.", "By Löwdin's projections in the DFT code, Ir's d orbitals hold 6.63 electrons, and dxy + dx²−y² − (dxz + dyz)/2 − dz² is −0.03, with z along the axis of Vzz. These counts move charge from anions to cations, so they compare only between sites with like neighbours, and to about 0.03 electron. A positive imbalance makes Vzz more positive, but uneven p orbitals, which aren't counted, often outweigh it.", "The isomer shift is against Ir metal, from the density at the nucleus by a straight line that is fitted to the measured shifts of 7 sites. So few sites make the known error itself unsure, and five of them are complex ions, which we calculated in salts of our own choice.", "The remaining notes are on the crystal's structure and ground state.", "Spin–orbit coupling takes the ground state's density of states at the Fermi level from 0.06 to 0.11 per eV per atom."]}, "run_times": {"this_property": ["r²SCAN single point with electric field gradients (20 atoms, 768 k-points, spin-polarised): 80 s on 16 vCPUs (AMD EPYC).", "r²SCAN single point with electric field gradients on a coarser k-mesh as a check (20 atoms, 350 k-points, spin-polarised): 2.2 min on 16 vCPUs (Intel Xeon).", "r²SCAN single point (20 atoms, 350 k-points, spin-polarised): 4.3 min on 16 vCPUs (Intel Xeon).", "Together these used 2.1 vCPU-hours."]}}